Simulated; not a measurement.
{"formula": "Cu2InGaTe2Se2", "space_group": "C2", "property": "phonon spectrum", "method": {"name": "harmonic phonons by finite displacements in r²SCAN+rVV10", "program": "The DFT code for the forces and phonopy 4.13 for the dynamical matrices, with our own scripts for the force constants, their interpolation and the sums", "known_error": "In our tests of r²SCAN on insulators without moments, the highest optical frequency at Γ, without any longitudinal shift, was typically 1.3% from the measured one (91 crystals) and the entropy at 298 K 1.2% (62), with nine in ten within about 6 and 4%, but one soft polar mode was 30% too low. Those tests had phonopy's usual interpolation, and not this one, which hasn't been tested against measurement. It's least sure for the softest sound waves, which it can make too stiff or too soft, and so for the displacements, above all in layers, chains or molecules."}, "notes": ["The force constants are from frozen waves at 6 distinct wavevectors, on a superlattice that is at least 11 Å across.", "The LO–TO splitting is from Born charges and ε∞ found by perturbation theory with r²SCAN.", "The optical frequencies at Γ are without the shift of the longitudinal modes.", "The sums over the modes are given whether or not the crystal survives to each temperature, and leave out anharmonicity and thermal expansion.", "An instability between the calculated wavevectors could be missed, as could a weak one to a uniform strain.", "The Debye temperature is that of a Debye spectrum with the same mean frequency, and can lie far from the usual one, which rests on the sound waves.", "Wavevectors q are in the reciprocal axes of the conventional cell. After ≡ comes the shortest equivalent one.", "The values leave out spin–orbit coupling.", "The remaining notes are on the crystal's structure and ground state.", "r²SCAN+rVV10 puts Cu's and Ag's filled d levels too high, so such a compound's gap is typically 0.6 to 1.1 eV too narrow, and can close.", "With spin–orbit coupling a gap in r²SCAN+rVV10 is usually too narrow, so it needn't be nearer the real one than the gap without."], "structure": {"cell": {"a": 8.336, "b": 11.744, "c": 5.893, "beta": 134.89}, "sites": [["Cu", "2a", 0, 0, 0], ["Cu", "2b", 0, 0.2748, 0.5], ["In", "2a", 0, 0.5055, 0], ["Ga", "2b", 0, 0.769, 0.5], ["Te", "4c", 0.2236, 0.1433, 0.9858], ["Se", "4c", 0.2354, 0.8826, 0.4725]], "relaxed_in": "r²SCAN+rVV10", "starting_structure": "a calculated one from the Materials Project"}, "values": {"has_imaginary_modes": false, "highest_frequency_cm-1": 228, "optical_frequencies_at_gamma_cm-1": [54, 55, 69, 72, 77, 80, 140, 144, 151, 155, 159, 164, 170, 181, 181, 185, 199, 204, 214, 215, 216], "highest_longitudinal_frequency_at_gamma_cm-1": 227, "frequencies_at_zone_boundary_cm-1": {"q = (1, 0, 1/2)": [39, 41, 45, 47, 48, 53, 71, 73, 119, 125, 133, 143, 159, 162, 169, 170, 183, 186, 190, 200, 202, 216, 218, 221], "q = (0, 0, 1/2)": [39, 42, 43, 45, 48, 55, 73, 73, 118, 123, 137, 139, 164, 166, 169, 172, 180, 183, 184, 200, 201, 218, 220, 221], "q = (1, 0, 0) ≡ (0, 1, 0)": [43, 45, 51, 53, 55, 58, 59, 66, 94, 105, 144, 150, 163, 168, 169, 170, 183, 184, 188, 199, 202, 220, 221, 225], "q = (1/2, 1/2, 1/2)": [47, 48, 55, 59, 61, 66, 77, 79, 102, 108, 132, 140, 156, 164, 167, 169, 181, 184, 191, 196, 208, 209, 223, 227], "q = (1/2, 1/2, 0)": [48, 48, 54, 60, 61, 66, 77, 79, 103, 106, 135, 138, 157, 159, 168, 172, 179, 185, 190, 196, 208, 211, 222, 227]}, "dispersion_cm-1": {"(ζ, 0, 0)": {"ζ = 0": [0, 0, 0, 54, 55, 69, 72, 77, 80, 141, 144, 151, 155, 159, 164, 170, 181, 183, 186, 204, 204, 214, 215, 227], "ζ = 1/4*": [29, 31, 50, 57, 59, 65, 71, 75, 82, 131, 139, 151, 156, 159, 163, 172, 178, 185, 188, 199, 208, 211, 218, 227], "ζ = 1/2*": [47, 48, 50, 54, 67, 73, 75, 77, 97, 115, 127, 146, 153, 160, 169, 172, 181, 184, 191, 195, 209, 210, 222, 226], "ζ = 3/4*": [47, 48, 52, 56, 59, 63, 66, 70, 99, 112, 132, 148, 160, 162, 170, 171, 184, 185, 190, 195, 207, 216, 223, 224], "ζ = 1": [43, 45, 51, 53, 55, 58, 59, 66, 94, 105, 144, 150, 163, 168, 169, 170, 183, 184, 188, 199, 202, 220, 221, 225]}, "(0, ζ, 0)": {"ζ = 0": [0, 0, 0, 54, 55, 70, 72, 77, 80, 140, 144, 151, 155, 159, 166, 170, 181, 185, 185, 199, 208, 214, 216, 225], "ζ = 1/4*": [15, 15, 26, 54, 55, 68, 70, 74, 78, 141, 145, 149, 155, 157, 169, 170, 181, 185, 186, 199, 207, 215, 217, 225], "ζ = 1/2*": [28, 29, 52, 53, 54, 64, 65, 68, 74, 136, 143, 147, 158, 161, 169, 171, 182, 185, 187, 199, 205, 218, 219, 225], "ζ = 3/4*": [38, 40, 52, 53, 60, 60, 62, 67, 78, 120, 144, 149, 161, 166, 169, 171, 183, 184, 188, 199, 203, 220, 221, 225], "ζ = 1": [43, 45, 51, 53, 55, 58, 59, 66, 94, 105, 144, 150, 163, 168, 169, 170, 183, 184, 188, 199, 202, 220, 221, 225]}, "(0, 0, ζ)": {"ζ = 0": [0, 0, 0, 54, 55, 69, 72, 77, 80, 140, 144, 151, 155, 159, 164, 170, 181, 181, 186, 204, 204, 215, 216, 225], "ζ = 1/8*": [18, 23, 39, 54, 58, 66, 72, 76, 80, 137, 140, 153, 157, 158, 163, 171, 180, 182, 186, 200, 208, 214, 217, 226], "ζ = 1/4*": [31, 43, 53, 53, 60, 69, 72, 75, 79, 134, 136, 147, 158, 163, 163, 171, 180, 183, 185, 197, 209, 213, 219, 225], "ζ = 3/8*": [39, 45, 47, 53, 55, 57, 64, 79, 100, 132, 137, 139, 161, 166, 168, 170, 180, 183, 184, 197, 205, 216, 220, 222], "ζ = 1/2": [39, 42, 43, 45, 48, 55, 73, 73, 118, 123, 137, 139, 164, 166, 169, 172, 180, 183, 184, 200, 201, 218, 220, 221]}}, "density_of_states": {"bin_width_cm-1": 20, "percent_of_modes": [0, 2, 18, 14, 2, 3, 8, 7, 14, 16, 10, 7]}, "mean_frequency_cm-1": 134, "mean_frequency_by_element_cm-1": {"Cu": 121, "In": 121, "Ga": 165, "Te": 122, "Se": 153}, "debye_temperature_of_the_mean_frequency_K": 258, "widest_gap_cm-1": 0, "zero_point_energy_meV_per_atom": 25.0, "vibrational_free_energy_meV_per_atom": {"50 K": 24, "100 K": 18, "200 K": -7, "298 K": -43, "600 K": -197, "1000 K": -461}, "vibrational_entropy_J_per_K_mol_atoms": {"50 K": 6.4, "100 K": 16.1, "200 K": 30.5, "298 K": 39.8, "600 K": 56.9, "1000 K": 69.5}, "isochoric_heat_capacity_J_per_K_mol_atoms": {"50 K": 10.0, "100 K": 18.0, "200 K": 22.8, "298 K": 23.9, "600 K": 24.7, "1000 K": 24.8}, "isochoric_specific_heat_at_298_K_J_per_g_K": 0.264, "mean_on_site_force_constant_N_per_m": {"Cu": 64, "In": 128, "Ga": 131, "Te": 138, "Se": 126}, "rms_displacement_along_one_axis_at_298_K_Å": {"Cu": 0.133, "In": 0.114, "Ga": 0.108, "Te": 0.104, "Se": 0.105}, "rms_displacement_along_one_axis_at_0_K_Å": {"Cu": 0.053, "In": 0.042, "Ga": 0.045, "Te": 0.039, "Se": 0.043}, "rms_displacement_by_axis_at_298_K_Å": {"Cu": {"a": 0.139, "b": 0.129, "c": 0.133}, "In": {"a": 0.112, "b": 0.113, "c": 0.115}, "Ga": {"a": 0.112, "b": 0.107, "c": 0.11}, "Te": {"a": 0.104, "b": 0.105, "c": 0.106}, "Se": {"a": 0.105, "b": 0.106, "c": 0.104}}}, "ground_state": {"method": "r²SCAN+rVV10", "program": "dft", "energy_above_hull_meV_per_atom": 34, "magnetic_order": "none"}, "notes_on_the_results": {"notes": ["For the interpolation, each force constant, apart from the dipoles' part, which is summed by Ewald's method, is shared among its pair's periodic images, with weights that fall as the seventh power of their distance, and the shares are then adjusted to meet Born and Huang's conditions of rotational invariance and zero stress. That leaves the modes at the superlattice's own wavevectors as they were calculated.", "The zone's boundary is listed only where a wave doubles the cell. The softest mode there has 53% of its kinetic energy on Te, 27% on In and 18% on Cu, and moves the atoms mostly along a.", "The spectrum has no gap wider than 6 cm⁻¹.", "The dispersion's lines are in the reciprocal axes of the conventional cell, and run from Γ up to the wave that doubles the primitive cell. A point with * is interpolated, which is least sure for the lowest branches, and can make a real mode imaginary, or an imaginary one real. At ζ = 0 the longitudinal modes have their shift for that direction."]}, "run_times": {"this_property": ["r²SCAN+rVV10 single point, 117 runs: from 15 s (8 atoms, 256 k-points) to 84 s (16 atoms, 128 k-points) on 16 vCPUs, summing to 72 min.", "r²SCAN DFPT permittivity and Born charges with their ground state (8 atoms, 200 k-points, further k-points of its own for the field's response): 14 s on one H100 GPU.", "phonopy, phonon spectrum and thermal properties from given force constants (8 atoms): 2 s on 4 vCPUs (Intel Xeon).", "phonopy, phonon spectrum and thermal properties from given force constants (8 atoms): 16 s on 1 vCPU (Intel Xeon).", "phonopy, phonon density of states from given force constants (8 atoms): 7 s on 1 vCPU (Intel Xeon).", "phonopy, phonon dispersion from given force constants (8 atoms): 1 s on 1 vCPU (Intel Xeon).", "Together these used 19 vCPU-hours and 14 s of an H100."]}}